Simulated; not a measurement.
{"formula": "Ba2MgPt4Ge3", "space_group": "P-4m2", "property": "optical response and colour of a metal", "method": {"name": "r²SCAN", "program": "dft", "known_error": "In our tests on 21 metals, its reflectance near 633 nm missed the measured one by 4 percentage points in the median, but by 19 to 28 in copper, TiN and AuAl₂, and in an earlier test by 38 in VN."}, "notes": ["The spectrum is that of independent particles, without local fields or spin–orbit coupling. The free electrons' damping isn't calculated, but taken as 0.1 eV. The transitions between bands are smeared by 0.1 eV, and their lifetimes, which would smooth peaks and dips, are left out.", "A reflectance is a flat surface's at normal incidence, and the colour is that of its mirror reflection in daylight. They and ε are means over polarisations. The film is free-standing and has that mean ε, and the sunlight is AM1.5G. The sphere is far smaller than the wavelength, and a value for a range is a mean over photon energy. The dip is the lowest clear local minimum from 390 to 750 nm, and its place is only rough.", "The lowest plasmon is taken as the first energy at which ε₁ rises through zero with an ε₂ under 2, or under 5 if that zero is sharp. The strongest peak of energy loss can lie far higher. Over 8 eV ε₁ often grazes zero, so the plasmon can be many eV wide, and another zero could have counted. Its energy hasn't been tested against measurement."], "structure": {"cell": {"a": 4.494, "c": 10.479}, "sites": [["Ba", "2g", 0, 0.5, 0.2522], ["Mg", "1a", 0, 0, 0], ["Pt", "1c", 0.5, 0.5, 0.5], ["Pt", "1d", 0, 0, 0.5], ["Pt", "2g", 0, 0.5, 0.8682], ["Ge", "1b", 0.5, 0.5, 0], ["Ge", "2g", 0, 0.5, 0.6187]], "relaxed_in": "r²SCAN", "starting_structure": "a calculated one from the Alexandria database"}, "values": {"unscreened_plasma_energy_of_free_electrons_eV": 4.17, "least_unscreened_plasma_energy_over_polarisations_eV": 3.58, "polarisation_of_plasmon_and_onset": "across c", "lowest_plasmon_eV": 12.47, "interband_onset_eV": null, "reflectance_percent": {"450 nm": 41, "550 nm": 52, "633 nm": 49, "650 nm": 51}, "permittivity_at_633_nm": {"ε1": -3.3, "ε2": 9.3}, "dip_in_reflectance": {"wavelength_nm": 430, "reflectance_percent": 36}, "interband_ε2": {"0.5 eV": 68, "0.75 eV": 43, "1 eV": 23, "1.25 eV": 15, "1.5 eV": 16, "2 eV": 9.0, "3 eV": 9.0, "5 eV": 6.5}, "plasmonic_quality_−ε1/ε2_at_633_nm": 0.36, "colour_CIELAB": {"L*": 76, "a*": -6, "b*": 9, "C*": 11}, "sunlight_absorbed_by_an_opaque_piece_percent": 42, "daylight_through_a_10_nm_film_percent": 37, "width_of_hyperbolic_range_eV": 0.0, "absorption_of_a_small_sphere_in_water_um2_per_um3": {"400 to 700 nm": 24, "700 to 1350 nm": 7.9}, "mean_interband_ε2_from_800_to_2500_nm": 29}, "ground_state": {"method": "r²SCAN", "program": "dft", "energy_above_hull_meV_per_atom": 97, "magnetic_order": "none"}, "notes_on_the_results": {"notes": ["The free electrons' plasma energy is 4.17 eV (4.4 across c and 3.6 along c). The plasmon is given for light polarised across c, where the crystal conducts best. That polarisation's ε₁ first rises through zero at 1.91 eV, but with an ε₂ of 8.8 that is too damped to count as a plasmon. The lowest zero that is sharp, or has little loss, is the plasmon at 12.47 eV. By axis, the lowest plasmons are: none under 8 eV (a zero at 1.91 eV is too damped) across c and 2.81 eV along c.", "For light polarised across c, the ε₂ of the transitions between bands is already over 1 at 0.3 eV, the lowest energy that is looked at, so no onset is given. A clear window, in which it stays under 1 just above the plasmon, is looked for only where the plasmon lies under 5 eV.", "At 633 nm, by axis, ε is 1.6 + 8.6i across c and −13 + 11i along c. Depending on the polarisation, it reflects 36% across c and 74% along c, a contrast of 37 points by the unrounded values.", "Between 0.5 and 5 eV, a small sphere of it in water absorbs with its most prominent peak at 2.69 eV, where its cross-section for each volume is 36 μm² per μm³ and ε is −2.1 + 4.4i for the polarisation that absorbs most. By 5 eV that cross-section has risen further, to 57. The sphere's plasmon needs ε₁ near −3.5 and a small ε₂.", "From 5.90 eV to 6.98 eV, ε₁ is negative for one polarisation and positive for another, and that is the widest of several such stretches. But to count as hyperbolic it has to be larger in size than ε₂ in both, and no such range is 0.05 eV wide. Within that stretch it comes nearest at 6.41 eV, where ε is 0.78 + 6.3i across c and −0.71 + 5.7i along c."]}, "run_times": {"this_property": ["r²SCAN single point with independent-particle optics (10 atoms, 294 k-points, 147-point k-mesh for the optics, 167 bands, k·p interpolation between the k-points): 1.8 min on 4 vCPUs (Intel Xeon)."]}}